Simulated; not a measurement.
{"formula": "BaGeF6", "space_group": "R-3m", "property": "point defect", "of": {"defect": "O on F's site"}, "method": {"name": "HSE06 supercell at one k-point, with the atoms held where r²SCAN left them after a search in PBEsol, and corrected for its size", "program": "VASP 6.6.1, with our DFT code for the band gap and the permittivities, and pydefect 0.10.1 for the correction", "known_error": "Only two deep acceptors' levels were checked, which were 0.06 and 0.13 eV deeper than measured."}, "notes": ["Charges from +3 to −1 were calculated, in a supercell of 64 atoms whose images lie 9.7 Å apart. There, at one mean-value k-point, away from Γ, VASP relaxed 15 defect structures with PBEsol, and then, with r²SCAN, the best at each charge that the defect held. A relaxation stops, often at its first step in the second functional, once it is predicted to gain under 4 meV more in the first or 8 meV in the second, and that gain is counted. One that runs out of steps may have up to 50 meV left. The size correction (after Kumagai and Oba) uses a static permittivity of 7.4 to 7.7 by axis.", "Only the nearest neighbours are listed, so longer bonds may be left out.", "The remaining notes are on the crystal's structure and ground state.", "The gap of a halide in r²SCAN is typically 25 to 35% too narrow, by our tests."], "caution": "Some of these results are doubtful; see the notes after them.", "values": {"host_band_gap_eV": 8.56, "stable_charges": [2, 1, 0, -1], "transition_levels": [{"charges": "+2/+1", "above_valence_band_eV": 0.58, "below_conduction_band_eV": 7.99}, {"charges": "+1/0", "above_valence_band_eV": 1.56, "below_conduction_band_eV": 7.01}, {"charges": "0/-1", "above_valence_band_eV": 4.3, "below_conduction_band_eV": 4.26}]}, "structure": {"cell": {"a": 7.341, "c": 7.107}, "sites": [["Ba", "3a", 0, 0, 0], ["Ge", "3b", 0, 0, 0.5], ["F", "18h", 0.1137, 0.8863, 0.6515]], "relaxed_in": "r²SCAN", "starting_structure": "a measured one from the Crystallography Open Database"}, "ground_state": {"method": "r²SCAN", "program": "our DFT code", "energy_above_hull_meV_per_atom": 0, "magnetic_order": "none"}, "notes_on_the_results": {"notes": ["VASP then ran HSE06 on four of the defect's structures and on the perfect cell, with the atoms held. Those are the states that were stable in r²SCAN or might become so, and the hybrid hasn't tested any other charge. The valence-band top is the perfect cell's highest level, moved by r²SCAN's step from its k-point to the true top, and the gap of 8.6 eV is HSE06's by our DFT code.", "As the Fermi level rises through the gap, the defect's charge goes from +2 to +1, then 0, then −1. (+2/+1) lies 0.58 eV above the valence-band top and 7.99 eV below the conduction-band bottom. (+1/0) lies 1.56 eV above the valence-band top and 7.01 eV below the conduction-band bottom. (0/−1) lies 4.30 eV above the valence-band top and 4.26 eV below the conduction-band bottom.", "Counting from the valence-band top, the study from r²SCAN's energies, in the same gap, has (+2/+1) at 0.70 eV; (+1/0) at 1.39 eV; (0/−1) at 4.30 eV.", "At a charge of −1, it has 1 Ge at 1.73 Å and 1 Ba at 2.57 Å, where F had 1 Ge at 1.80 Å. At a charge of 0, with one unpaired electron and 92% of the atoms' spin on one O, it has 1 Ge at 1.85 Å, where F had 1 Ge at 1.80 Å. At a charge of +1, it has 1 F at 1.48 Å and 1 Ge at 1.95 Å, where F had 1 Ge at 1.80 Å, and lies 0.3 Å off the site, and one F atom has moved 1.0 Å towards the defect's site. At a charge of +2, with one unpaired electron and 78% of the atoms' spin on one O, it has 1 F at 1.39 Å, where F had 1 Ge at 1.80 Å (of which 1 Ge is now 2.14 Å away), and one F atom has moved 1.3 Å towards the defect's site.", "At a charge of +2, HSE06 leaves a force of 1.9 eV/Å, net of any in the perfect cell, on an atom, so that state might gain up to some tenths of an eV by relaxing.", "In the study in r²SCAN, the last hole at a charge of +2 and +1 is bound hardly more deeply, if at all, than one that traps itself in the perfect crystal, which gains 1.33 eV with its self-interaction avoided. So it may belong or pass to the host, and those charges may not be stable. HSE06 often makes so wide a gap too narrow, by a few tenths of an eV or, in the widest, by over 2 eV, so levels may lie further from one edge or both than is given, and one just inside the true gap may be missed."]}, "run_times": {"this_property": ["Our DFT code, r²SCAN single point (8 atoms, 100 k-points): 8 s on 4 vCPUs (AMD EPYC).", "Our DFT code, HSE06 single point (8 atoms, 54 k-points): 12 s on 16 vCPUs (AMD EPYC).", "Our DFT code, r²SCAN single point with band energies (8 atoms, 160 k-points, bands at 4 k-points): 9 s on 4 vCPUs (AMD EPYC).", "Our DFT code, r²SCAN DFPT Γ-point phonons, permittivity and Born charges with their ground state (8 atoms, 100 k-points, further k-points of its own for the field's response): 12 s on 16 vCPUs (AMD EPYC).", "pydefect, finite-size charge corrections, 18 runs: 2 to 3 s each on 4 vCPUs (AMD EPYC), summing to 46 s.", "Its runs, timed or not, include those on the perfect crystal, and the semilocal search for the defect's structures."]}}